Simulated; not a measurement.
{"material": "amorphous C₅₇H₂₅Si₁₈ at 2.700 g/cm³", "family": "covalent amorphous films", "design": {"base": "C", "second": "H", "second_percent": 25, "third": "Si", "third_percent": 18, "fourth": null, "fourth_percent": 0, "packing": 105}, "nominal_atomic_percent": {"C": 57.0, "H": 25.0, "Si": 18.0}, "method": "One cell of this glass, which learned potentials quenched from the melt and DFT then relaxed. One cell's values scatter about the glass's. Springs hindered gas molecules from forming while it was hot, and where there is Si they also hinder any O from bonding to C or H. The density is an input. So fast a quench leaves far more dangling bonds than a real film has, and the composition may really crystallise or unmix. VASP then calculated the cells in r²SCAN+rVV10 at one k-point, without spin. A learned potential proposes how the ions follow a strain or a field, and directions in which it slides are pinned. That can leave one cell's modulus a fifth too high. The moduli are Voigt's averages, an upper bound. Neighbours are counted within 0.4 Å of the sum of their covalent radii but not across four-membered rings, and their means are over the atoms other than hydrogen. The mean bond length averages each kind of bond's median, and leaves out bonds to hydrogen. The formation energy is from the elements' crystals and molecules, with no correction. The electrons' responses are plain r²SCAN's. The spectrum is of independent electrons on a finer mesh, with the empty bands raised by HSE06's shift. The index is at 633 nm, from ε∞ in a finite field, with that spectrum's dispersion.", "check_against_measurements": {"summary": "Against measurements on deposited films, at their measured densities, this method's mean error, and its root-mean-square error in a change, were: Young's modulus 15% high and 31% (9 cases, and 4 with no value); index 31% high and 76% (10 cases, and 7 with no value); dielectric constant κ 4% low and 23% (13 cases, and 1 with no value). Over amorphous materials of all sorts, they were 1% high and 2% for 50 bond lengths, and 1% high and 13% for 53 coordination numbers. The index did no better than predicting no change. No formation energy or thermal conductivity was compared.", "properties": {"Young's modulus": {"bar": "missed, with an error in a change of 31%, against a bar of 22% and 143% for predicting no change", "least_change_taken_as_resolved": "37%"}, "dielectric constant κ": {"bar": "missed, with an error in a change of 23%, against a bar of 15% and 40% for predicting no change", "least_change_taken_as_resolved": "27%"}, "mean bond length": {"bar": "missed, with an error in a change of 2.7% among films, against a bar of 2% and 22% for predicting no change", "least_change_taken_as_resolved": "4%"}, "mean coordination number": {"bar": "missed, with an error in a change of 13% (15% among films), against a bar of 10% and 69% for predicting no change", "least_change_taken_as_resolved": "17%"}}, "failed": {"refractive index": "an error in a change of 76%, against a bar of 3.5% and 18% for predicting no change"}}, "atoms_in_the_cell": {"C": 69, "H": 30, "Si": 22}, "density_g_per_cm3": 2.7, "youngs_modulus_gpa": 221.887, "mean_coordination": 3.868, "mean_bond_length_angstrom": 1.748, "formation_energy_ev_per_atom": 0.396, "pressure_gpa": 17.215, "bulk_modulus_gpa": 181.598, "shear_modulus_gpa": 85.581, "hse06_gap_between_levels_at_gamma_ev": 0.348, "failures": ["It gave no response to a field. Its gap in r²SCAN is under 0.25 eV, which is too narrow for a finite field."], "structure_from_the_learned_potential": {"cubic_cell_side_angstrom": 9.684, "positions_angstrom": {"C": [[9.642, 9.561, 8.285], [4.478, 5.165, 8.939], [8.254, 0.375, 2.125], [6.884, 4.02, 5.064], [4.664, 3.883, 5.428], [6.398, 8.741, 9.167], [5.126, 8.805, 8.526], [7.13, 6.791, 5.772], [8.228, 8.991, 6.201], [0.225, 7.125, 7.579], [0.18, 4.14, 8.373], [2.241, 8.544, 7.769], [3.264, 5.81, 4.98], [6.938, 7.615, 0.033], [4.426, 7.535, 8.495], [0.847, 8.409, 7.854], [5.01, 3.462, 3.948], [0.944, 8.295, 3.151], [7.295, 0.217, 9.27], [7.953, 6.243, 4.844], [5.55, 3.091, 8.331], [5.899, 4.628, 5.738], [0.392, 4.682, 0.057], [6.531, 2.957, 1.599], [6.146, 5.886, 6.467], [7.288, 5.639, 2.376], [8.649, 0.328, 7.151], [5.067, 3.913, 9.476], [9.198, 3.804, 0.848], [6.033, 4.082, 0.903], [5.937, 9.643, 3.418], [5.973, 1.125, 6.442], [9.553, 8.079, 4.204], [9.025, 6.71, 8.78], [2.678, 3.792, 8.459], [6.431, 2.928, 4.118], [8.387, 7.733, 0.042], [7.025, 3.051, 8.201], [0.671, 4.763, 7.116], [9.119, 7.137, 1.282], [8.442, 0.922, 4.632], [8.035, 4.779, 4.618], [6.212, 6.437, 0.225], [2.005, 6.44, 4.61], [9.303, 9.597, 1.21], [8.766, 6.897, 3.788], [0.87, 1.03, 8.72], [3.348, 4.52, 5.286], [2.538, 6.15, 7.79], [1.433, 3.625, 7.77], [8.044, 4.494, 3.098], [7.105, 8.161, 6.252], [0.177, 6.17, 0.236], [2.823, 6.873, 2.352], [1.234, 6.056, 7.374], [5.039, 6.387, 9.107], [6.881, 0.141, 2.282], [3.175, 7.691, 1.205], [3.136, 7.416, 7.957], [1.972, 7.205, 3.332], [3.456, 5.562, 2.22], [0.354, 8.301, 1.708], [5.614, 8.146, 3.546], [6.549, 5.374, 1.102], [8.117, 6.889, 2.405], [7.347, 3.114, 2.88], [8.682, 9.219, 9.53], [3.275, 5.012, 8.272], [9.082, 9.245, 4.989]], "H": [[8.286, 5.98, 8.453], [9.235, 7.151, 6.72], [6.514, 5.701, 7.481], [6.392, 7.584, 4.025], [6.468, 5.844, 3.087], [1.425, 4.469, 0.335], [1.163, 6.615, 0.161], [0.366, 9.558, 5.426], [8.188, 4.151, 0.725], [5.158, 4.452, 3.51], [4.159, 6.42, 4.978], [1.222, 5.667, 4.629], [7.376, 3.72, 7.412], [1.179, 8.226, 1.014], [3.212, 5.2, 1.216], [3.085, 4.838, 2.93], [4.242, 7.527, 1.059], [5.218, 6.428, 6.632], [0.394, 7.647, 5.047], [9.564, 6.168, 3.629], [7.498, 3.346, 9.119], [7.46, 7.744, 2.313], [1.0, 5.25, 2.496], [1.751, 7.093, 5.45], [4.541, 5.607, 2.257], [5.462, 7.749, 2.544], [9.039, 3.469, 8.262], [2.738, 7.252, 0.315], [9.243, 2.779, 0.479], [4.693, 7.969, 4.094]], "Si": [[2.03, 3.272, 4.866], [3.233, 8.942, 5.797], [1.123, 1.983, 7.198], [3.048, 9.509, 1.2], [9.586, 4.052, 5.519], [1.42, 2.225, 2.872], [8.987, 1.886, 6.045], [4.482, 0.867, 9.433], [2.952, 1.465, 5.985], [5.491, 9.061, 6.687], [3.806, 2.691, 2.699], [2.631, 0.547, 8.307], [4.759, 2.512, 6.783], [1.099, 1.066, 0.862], [7.24, 1.27, 7.774], [6.605, 1.145, 4.734], [2.11, 9.663, 3.853], [3.498, 2.921, 0.253], [0.08, 4.109, 2.521], [6.426, 1.245, 0.916], [8.779, 1.809, 3.119], [4.182, 0.537, 3.026]]}}, "structure_relaxed_by_dft": {"cubic_cell_side_angstrom": 9.684, "positions_angstrom": {"C": [[9.641, 9.577, 8.287], [4.46, 5.151, 8.895], [8.256, 0.568, 2.001], [6.899, 4.05, 5.149], [4.653, 3.894, 5.519], [6.399, 8.749, 9.13], [5.12, 8.829, 8.507], [7.154, 6.844, 5.763], [8.274, 9.038, 6.17], [0.232, 7.161, 7.56], [0.12, 4.155, 8.382], [2.218, 8.553, 7.909], [3.24, 5.816, 4.989], [6.937, 7.601, 9.666], [4.407, 7.553, 8.471], [0.856, 8.44, 7.866], [5.022, 3.466, 4.067], [0.924, 8.293, 3.077], [7.307, 0.186, 9.246], [7.951, 6.276, 4.828], [5.421, 2.836, 8.508], [5.906, 4.669, 5.802], [0.34, 4.65, 0.081], [6.262, 2.948, 1.742], [6.153, 5.956, 6.475], [7.246, 5.647, 2.344], [8.667, 0.361, 7.168], [4.965, 3.925, 9.508], [9.203, 3.7, 0.871], [5.946, 4.11, 0.896], [6.122, 9.489, 3.508], [5.983, 1.141, 6.463], [9.556, 8.107, 4.157], [9.028, 6.706, 8.753], [2.636, 3.789, 8.404], [6.435, 2.936, 4.225], [8.385, 7.731, 0.012], [6.933, 3.0, 8.331], [0.606, 4.796, 7.122], [9.088, 7.136, 1.255], [8.554, 0.982, 4.616], [8.01, 4.823, 4.612], [6.204, 6.439, 0.169], [1.982, 6.468, 4.617], [9.324, 9.61, 1.165], [8.753, 6.919, 3.758], [0.872, 1.052, 8.742], [3.335, 4.531, 5.319], [2.513, 6.165, 7.773], [1.368, 3.651, 7.739], [7.948, 4.511, 3.088], [7.142, 8.216, 6.215], [0.141, 6.147, 0.235], [2.791, 6.81, 2.334], [1.209, 6.084, 7.367], [5.017, 6.389, 9.076], [6.97, 9.674, 2.326], [3.167, 7.653, 1.206], [3.114, 7.439, 7.953], [1.917, 7.152, 3.285], [3.444, 5.502, 2.227], [0.318, 8.298, 1.663], [5.653, 8.023, 3.503], [6.545, 5.342, 1.049], [8.094, 6.892, 2.375], [7.223, 3.146, 2.937], [8.702, 9.22, 9.507], [3.241, 5.017, 8.238], [9.159, 9.29, 4.982]], "H": [[8.285, 5.992, 8.394], [9.245, 7.252, 6.692], [6.514, 5.786, 7.494], [6.343, 7.339, 3.964], [6.394, 5.868, 3.011], [1.384, 4.457, 0.348], [1.144, 6.562, 0.178], [0.471, 9.549, 5.398], [8.163, 3.968, 0.768], [5.161, 4.461, 3.623], [4.117, 6.456, 5.027], [1.158, 5.751, 4.766], [7.169, 3.804, 7.632], [1.147, 8.212, 0.966], [3.192, 5.135, 1.223], [3.098, 4.775, 2.942], [4.23, 7.453, 1.058], [5.225, 6.515, 6.606], [0.42, 7.66, 4.977], [9.557, 6.197, 3.596], [7.41, 3.205, 9.273], [7.447, 7.771, 2.279], [1.028, 5.032, 2.648], [1.855, 7.241, 5.383], [4.53, 5.58, 2.249], [5.509, 7.741, 2.456], [8.949, 3.517, 8.261], [2.715, 7.275, 0.295], [9.331, 2.695, 0.464], [4.686, 7.868, 3.997]], "Si": [[1.993, 3.297, 4.895], [3.49, 9.153, 5.236], [1.139, 1.976, 7.222], [3.148, 9.49, 1.291], [9.53, 4.098, 5.551], [1.912, 2.319, 2.786], [9.007, 1.927, 6.061], [4.57, 1.017, 9.429], [2.922, 1.449, 6.032], [5.52, 9.069, 6.673], [4.336, 2.589, 2.558], [2.659, 0.553, 8.381], [4.744, 2.493, 6.821], [1.178, 1.084, 0.868], [7.241, 1.293, 7.775], [6.678, 1.11, 4.781], [1.984, 0.095, 3.559], [3.298, 2.947, 0.254], [9.664, 3.987, 2.598], [6.546, 1.177, 1.004], [8.723, 1.918, 3.086], [4.345, 0.462, 3.216]]}}, "run_times": ["melt and quenches on learned NEPs in LAMMPS, and an anneal on PET-MAD-S 1.6, 6 runs (118 to 121 atoms): 6,045 to 7,717 s each on 4 vCPUs (AMD EPYC).", "r²SCAN+rVV10 relaxation in VASP, 6 runs (118 to 121 atoms): 405 to 2,066 s each on 16 vCPUs (AMD EPYC, Intel Xeon).", "r²SCAN response to a field in VASP, 3 runs (119 to 121 atoms): 553 to 1,237 s each on 16 vCPUs (AMD EPYC, Intel Xeon).", "r²SCAN+rVV10 force constants in VASP, 3 runs (119 to 121 atoms): 579 to 764 s each on 16 vCPUs (AMD EPYC).", "r²SCAN+rVV10 elastic constants in VASP, 6 runs (118 to 121 atoms): 605 to 1,019 s each on 16 vCPUs (AMD EPYC, Intel Xeon).", "HSE06 levels in VASP, 4 runs (119 to 121 atoms): 59 to 83 s each on 16 vCPUs (AMD EPYC).", "r²SCAN optical spectrum in VASP, 4 runs (119 to 121 atoms): 177 to 367 s each on 16 vCPUs (AMD EPYC, Intel Xeon).", "r²SCAN response to a field in VASP, with no result: 57 s on 16 vCPUs (AMD EPYC)."]}